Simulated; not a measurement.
{"material": "amorphous SiO₂/largely crystalline HfO₂ with an oxide layer of 75% Dy and 25% Sm", "family": "dipole layers between amorphous silica and largely crystalline hafnia", "design": {"dopant": "Dy", "codopant": "Sm", "share": 25}, "added_cations_1e14_per_cm2": {"Dy": 5.44, "Sm": 1.81}, "method": "Learned potentials made this structure. NEP89 quenched the two films, and PET-MAD relaxed them, and then, with every mass set to 25 u, melted the middle of the stack at 5000 K, held it at 3200 K for 4.5 ps, cooled it to 1400 K in 9 ps and then to 100 K, and relaxed it. r²SCAN in our DFT code at 500 eV (PAW, Γ point, dipole correction) then relaxed it for up to 12 steps, towards 0.12 eV/Å. Atoms tagged 0 stayed where the potentials put them, and those tagged 2 moved as one body. The undoped stacks' and crystalline oxides' values were calculated beforehand in our DFT code, with the same PAW files. A threshold shift is the vacuum step of a blank, which is the same stack with a layer of HfO₂, less this stack's. The learned potential is poor for open 4f shells, so it melted Y in place of Dy, and only the DFT relaxation tells the two apart. There Dy is trivalent, with its 4f electrons held in the core, so their levels are left out of the gap. The learned potential is poor for open 4f shells, so it melted Y in place of Sm, and only the DFT relaxation tells the two apart. There Sm is trivalent, with its 4f electrons held in the core, so their levels are left out of the gap.", "check_against_measurements": "This method missed its check: for six elements, differences between mean shifts were 0.32 V off, where 0.25 was allowed and predicting no change gives 0.44. That supports a large change's direction, and not its size. The other quantities are unchecked. Measured with Dy alone, in other stacks: about −0.25 V from a 1 nm cap, of which an unknown share reached the interface (Van Elshocht et al., Journal of Vacuum Science and Technology B 27, 209, 2009). No measured shift was compared for Sm.", "limits": "There is no silicon channel, gate metal or fixed charge, and the layer was put at the interface by hand. The potentials have no explicit long-range electrostatics. PET-MAD's energies favour large dipoles more than r²SCAN's do, so it probably exaggerates differences between layers. The slab's free faces can set its gap. The melt's height is fixed by an assumed volume for each oxide, which the added thickness mostly repeats.", "note": "This is one small glass. Its step scatters from glass to glass by 0.6 to 1.2 V, depending on the layer, so only the mean of many is a prediction. A state's shares are as our DFT code divides it among the atoms, and another division would give other shares.", "caution": "Some of these results are doubtful; see the notes after them.", "zero_of_the_shifts": "The blank only adds HfO₂ to HfO₂, which should shift nothing, yet its vacuum step lies 0.26 ± 0.05 V from that of the stack with no layer, for an unknown cause. So the zero of these shifts is unsure by about that much, and those from the blank were mostly more negative than the measured ones.", "threshold_shift_of_all_cells_V": {"mean": -0.396, "standard_error": 0.062, "cells": 128, "mean_from_the_stack_with_no_layer": -0.131}, "r2SCAN": {"vacuum_step_hafnia_less_silica_eV": -0.67, "slab_gap_eV": 3.945, "highest_filled_state_shares": {"Si": 0.0, "O": 0.94, "Hf": 0.04, "Dy": 0.01, "Sm": 0.01}, "lowest_empty_state_shares": {"Si": 0.0, "O": 0.43, "Hf": 0.56, "Dy": 0.01, "Sm": 0.0}, "threshold_shift_V": -0.946, "largest_force_left_eV_per_angstrom": 0.069, "dopants": {"Dy": {"effective_coordination_number": 5.11, "oxygen_bond_angstrom": 2.24, "share_of_its_oxygens_on_Si": 0.25, "share_of_its_oxygens_on_Hf": 0.6}, "Sm": {"effective_coordination_number": 4.22, "oxygen_bond_angstrom": 2.257, "share_of_its_oxygens_on_Si": 0.12, "share_of_its_oxygens_on_Hf": 0.62}}, "Si_O_Si_bridges": 45, "oxygens_on_one_Si": 6, "O_O_bonds": 0}, "structure_from_the_learned_potentials": {"cell_angstrom": [10.5, 10.5, 29.0], "elements": "Si O Si O O O O O O Si O O O O Si Si O Si O Si O O O O Si O Si Si O O Si O O Si Si Si O O O Si O Si O O O Si Si Si Si O O O O O O O O O O O Si Si O O Si O O Si O O O O Hf O O O O O O O O O O O Hf Hf Hf O Hf O O O O O Hf Hf O O Hf O Hf O O O Hf O O O O Hf Hf O O Hf O O O O Hf Hf O O Hf Hf O O Hf O O Hf O O O Hf Hf O O O Hf O Hf O Hf O Dy O O O Sm O O Dy O O Dy Sm O O O O O Dy Dy Dy", "tags": "11101010110010101110000110000110000010011010110111100110111000100001110011112122211211121222111221212222121122212221211121121112211112211221222211111111111111111111", "positions_angstrom": [[4.695, 10.32, 11.039], [10.362, 1.054, 10.219], [2.433, 7.268, 13.076], [9.895, 1.526, 6.087], [6.626, 2.918, 12.303], [2.95, 8.216, 5.364], [2.176, 8.641, 13.965], [3.954, 6.67, 8.789], [9.263, 2.581, 12.068], [10.092, 1.181, 11.839], [7.539, 0.433, 5.318], [5.524, 9.154, 5.289], [1.551, 7.386, 11.704], [8.316, 4.594, 7.73], [6.907, 8.67, 10.72], [4.426, 3.384, 8.612], [3.58, 0.486, 12.009], [7.248, 4.316, 8.901], [3.152, 3.011, 12.729], [0.412, 2.685, 6.629], [1.203, 8.597, 7.276], [1.874, 0.763, 8.254], [1.94, 2.366, 6.213], [7.471, 5.494, 9.998], [8.318, 6.04, 11.248], [10.326, 4.081, 6.064], [7.068, 9.426, 5.76], [8.041, 10.284, 8.359], [0.317, 2.795, 8.258], [6.023, 7.932, 9.573], [2.532, 1.824, 11.91], [9.375, 7.399, 7.31], [2.1, 6.208, 6.859], [9.219, 7.242, 5.692], [4.06, 9.236, 6.019], [2.875, 1.327, 7.064], [1.114, 1.256, 12.531], [3.12, 4.274, 8.284], [8.546, 5.795, 5.367], [8.131, 3.416, 12.89], [5.822, 9.356, 11.795], [1.636, 7.568, 6.086], [7.816, 7.576, 11.497], [5.764, 4.244, 8.259], [7.34, 2.957, 9.81], [6.106, 2.528, 10.783], [8.265, 1.59, 6.195], [4.538, 8.18, 8.979], [0.662, 6.872, 10.462], [4.725, 3.229, 10.235], [7.735, 9.829, 9.899], [0.289, 7.352, 5.159], [3.415, 0.221, 6.02], [9.913, 6.022, 11.024], [3.93, 9.333, 9.999], [9.588, 9.929, 8.023], [8.165, 5.078, 12.581], [5.69, 0.983, 10.514], [9.44, 10.425, 12.564], [7.849, 1.303, 7.774], [10.303, 8.498, 8.073], [2.657, 5.803, 8.333], [1.511, 5.944, 9.458], [7.112, 9.356, 7.392], [8.732, 4.411, 6.186], [4.313, 8.902, 7.57], [8.168, 8.371, 5.158], [1.016, 1.712, 9.282], [2.144, 2.222, 10.358], [0.064, 8.115, 9.62], [4.19, 2.051, 7.71], [7.878, 3.098, 5.693], [4.059, 9.568, 17.636], [7.668, 5.768, 16.429], [0.693, 8.484, 20.023], [9.353, 9.019, 18.282], [0.677, 4.277, 23.841], [7.729, 3.352, 19.939], [4.178, 4.277, 23.841], [0.678, 9.526, 23.842], [9.43, 1.868, 21.832], [4.128, 2.769, 19.767], [6.151, 3.388, 17.955], [7.678, 9.525, 23.841], [7.44, 9.987, 18.343], [6.004, 6.987, 16.288], [5.77, 7.342, 19.725], [4.179, 9.526, 23.841], [2.418, 7.228, 19.675], [5.929, 9.843, 22.022], [5.927, 1.87, 21.832], [9.429, 9.843, 22.021], [7.49, 8.505, 19.93], [9.282, 3.55, 17.896], [0.582, 4.793, 18.342], [2.428, 8.375, 23.412], [4.175, 7.086, 23.779], [6.406, 8.103, 14.758], [9.429, 3.126, 23.414], [0.57, 3.346, 19.924], [4.179, 5.711, 22.311], [7.68, 4.276, 23.842], [7.681, 7.084, 23.782], [4.18, 1.836, 23.788], [9.301, 7.519, 19.765], [2.428, 4.595, 22.023], [4.059, 8.54, 19.519], [6.044, 8.557, 17.763], [9.429, 4.59, 22.019], [5.929, 3.126, 23.415], [9.429, 8.375, 23.413], [7.768, 0.783, 19.985], [0.678, 7.084, 23.785], [4.18, 0.464, 22.316], [2.423, 7.121, 21.828], [4.109, 6.064, 20.249], [0.679, 1.835, 23.787], [5.504, 0.447, 18.628], [7.648, 4.853, 18.43], [0.644, 9.94, 18.63], [2.43, 1.873, 21.833], [0.436, 0.866, 15.471], [9.411, 2.213, 19.698], [2.428, 3.128, 23.416], [0.724, 0.729, 20.252], [2.529, 0.616, 18.296], [2.23, 2.174, 19.639], [5.93, 4.593, 22.023], [5.929, 7.119, 21.83], [6.032, 2.177, 19.559], [7.594, 6.004, 20.17], [0.793, 5.936, 20.144], [5.82, 5.986, 18.241], [7.68, 0.461, 22.314], [0.678, 5.713, 22.312], [10.021, 1.109, 18.12], [0.469, 5.231, 16.313], [7.679, 1.834, 23.784], [0.68, 0.463, 22.315], [9.42, 6.086, 18.402], [7.681, 5.71, 22.312], [9.432, 7.118, 21.83], [5.928, 8.376, 23.411], [2.43, 9.847, 22.024], [1.784, 7.091, 16.079], [3.893, 0.09, 15.871], [3.493, 3.34, 15.658], [4.044, 8.0, 16.21], [9.124, 1.944, 16.234], [2.003, 5.99, 14.007], [4.027, 7.154, 12.95], [2.39, 1.646, 16.21], [2.091, 3.261, 17.915], [7.728, 0.48, 16.685], [0.177, 9.656, 14.169], [9.314, 5.787, 15.108], [2.017, 8.661, 17.753], [10.295, 7.744, 15.139], [4.815, 5.52, 15.708], [8.467, 3.373, 14.462], [2.37, 5.971, 18.031], [3.791, 4.632, 14.005], [4.58, 9.02, 14.274], [4.157, 4.385, 17.538]]}, "structure_after_r2SCAN": {"cell_angstrom": [10.5, 10.5, 29.0], "elements": "Si O Si O O O O O O Si O O O O Si Si O Si O Si O O O O Si O Si Si O O Si O O Si Si Si O O O Si O Si O O O Si Si Si Si O O O O O O O O O O O Si Si O O Si O O Si O O O O Hf O O O O O O O O O O O Hf Hf Hf O Hf O O O O O Hf Hf O O Hf O Hf O O O Hf O O O O Hf Hf O O Hf O O O O Hf Hf O O Hf Hf O O Hf O O Hf O O O Hf Hf O O O Hf O Hf O Hf O Dy O O O Sm O O Dy O O Dy Sm O O O O O Dy Dy Dy", "tags": "11101010110010101110000110000110000010011010110111100110111000100001110011112122211211121222111221212222121122212221211121121112211112211221222211111111111111111111", "positions_angstrom": [[4.631, 10.243, 11.053], [10.279, 1.071, 10.182], [2.143, 7.266, 13.05], [9.895, 1.526, 6.087], [6.544, 2.828, 12.235], [2.95, 8.216, 5.364], [1.777, 8.607, 13.937], [3.954, 6.67, 8.789], [9.217, 2.625, 12.056], [9.964, 1.182, 11.795], [7.539, 0.433, 5.318], [5.524, 9.154, 5.289], [1.376, 7.418, 11.632], [8.316, 4.594, 7.73], [6.896, 8.686, 10.703], [4.426, 3.384, 8.612], [3.482, 0.334, 12.045], [7.239, 4.289, 8.89], [3.077, 2.843, 12.732], [0.412, 2.685, 6.629], [1.203, 8.597, 7.276], [1.874, 0.763, 8.254], [1.94, 2.366, 6.213], [7.389, 5.486, 9.961], [8.256, 6.026, 11.19], [10.326, 4.081, 6.064], [7.068, 9.426, 5.76], [8.041, 10.284, 8.359], [0.317, 2.795, 8.258], [6.029, 7.948, 9.542], [2.429, 1.67, 11.931], [9.375, 7.399, 7.31], [2.1, 6.208, 6.859], [9.219, 7.242, 5.692], [4.06, 9.236, 6.019], [2.875, 1.327, 7.064], [0.976, 1.154, 12.522], [3.12, 4.274, 8.284], [8.546, 5.795, 5.367], [7.996, 3.403, 12.802], [5.804, 9.33, 11.77], [1.636, 7.568, 6.086], [7.815, 7.575, 11.456], [5.764, 4.244, 8.259], [7.294, 2.914, 9.781], [6.038, 2.466, 10.728], [8.265, 1.59, 6.195], [4.535, 8.169, 8.974], [0.568, 6.82, 10.4], [4.685, 3.228, 10.223], [7.718, 9.856, 9.893], [0.289, 7.352, 5.159], [3.415, 0.221, 6.02], [9.834, 5.922, 10.91], [3.874, 9.262, 10.008], [9.588, 9.929, 8.023], [8.032, 5.064, 12.504], [5.552, 0.941, 10.47], [9.185, 10.464, 12.447], [7.849, 1.303, 7.774], [10.303, 8.498, 8.073], [2.657, 5.803, 8.333], [1.483, 5.932, 9.426], [7.112, 9.356, 7.392], [8.732, 4.411, 6.186], [4.313, 8.902, 7.57], [8.168, 8.371, 5.158], [0.982, 1.687, 9.278], [2.105, 2.116, 10.383], [-0.017, 8.093, 9.606], [4.19, 2.051, 7.71], [7.878, 3.098, 5.693], [3.361, 9.522, 17.606], [6.826, 5.54, 16.312], [-0.039, 8.394, 19.913], [8.631, 8.84, 18.147], [-0.077, 4.164, 23.72], [6.988, 3.238, 19.838], [3.425, 4.165, 23.72], [-0.076, 9.414, 23.72], [8.676, 1.755, 21.71], [3.38, 2.683, 19.624], [5.418, 3.262, 17.852], [6.925, 9.412, 23.719], [6.778, 9.869, 18.276], [5.281, 6.911, 16.291], [5.064, 7.26, 19.641], [3.426, 9.413, 23.72], [1.696, 7.142, 19.578], [5.176, 9.73, 21.9], [5.173, 1.757, 21.711], [8.676, 9.73, 21.899], [6.804, 8.388, 19.865], [8.571, 3.422, 17.791], [-0.143, 4.69, 18.223], [1.674, 8.263, 23.291], [3.422, 6.973, 23.658], [5.87, 8.032, 14.827], [8.676, 3.013, 23.293], [-0.172, 3.246, 19.821], [3.425, 5.598, 22.19], [6.927, 4.164, 23.721], [6.927, 6.972, 23.66], [3.426, 1.723, 23.667], [8.596, 7.349, 19.628], [1.675, 4.482, 21.902], [3.333, 8.444, 19.458], [5.354, 8.45, 17.754], [8.676, 4.477, 21.898], [5.175, 3.013, 23.294], [8.676, 8.262, 23.291], [7.022, 0.678, 19.902], [-0.075, 6.971, 23.664], [3.426, 0.351, 22.194], [1.669, 7.009, 21.706], [3.365, 5.952, 20.129], [-0.074, 1.722, 23.666], [4.777, 0.324, 18.591], [6.905, 4.714, 18.312], [-0.088, 9.798, 18.506], [1.677, 1.76, 21.712], [-0.168, 0.679, 15.453], [8.665, 2.107, 19.604], [1.675, 3.015, 23.295], [-0.02, 0.621, 20.12], [1.799, 0.511, 18.211], [1.473, 2.067, 19.55], [5.176, 4.481, 21.902], [5.176, 7.006, 21.708], [5.288, 2.065, 19.471], [6.914, 5.884, 20.044], [-0.02, 5.867, 20.001], [5.108, 5.874, 18.196], [6.926, 0.348, 22.193], [-0.075, 5.6, 22.19], [9.161, 0.906, 18.059], [-0.089, 5.111, 16.203], [6.925, 1.722, 23.662], [-0.073, 0.35, 22.194], [8.678, 5.983, 18.157], [6.927, 5.597, 22.191], [8.678, 7.006, 21.708], [5.175, 8.263, 23.29], [1.676, 9.734, 21.903], [1.312, 6.938, 15.984], [3.286, 0.098, 15.861], [2.878, 3.264, 15.637], [3.43, 8.038, 16.149], [8.401, 1.768, 16.105], [1.615, 5.954, 13.866], [3.733, 7.229, 12.989], [1.741, 1.578, 16.154], [1.341, 3.144, 17.817], [6.903, 0.31, 16.565], [-0.223, 9.534, 14.088], [8.653, 5.77, 15.126], [1.333, 8.539, 17.662], [9.854, 7.684, 15.079], [3.893, 5.578, 15.809], [8.126, 3.377, 14.387], [1.669, 5.858, 17.982], [3.301, 4.54, 14.036], [4.114, 9.093, 14.312], [3.413, 4.289, 17.576]]}, "notes_on_the_results": {"known_limit": "Where our DFT code holds a lanthanide's 4f shell in the core, it uses pslibrary's PAW files with an added f projector. That projector was set by agreement with VASP, so a repeat in VASP isn't wholly independent. "}, "run_times": ["melt and quench of 2 cells with the learned potential PET-MAD, 64 runs (164 atoms): 2,102 to 5,793 s each on 4 vCPUs (AMD EPYC, Intel Xeon).", "r²SCAN relaxation in our DFT code, 128 runs (164 atoms): 162 to 1,256 s each on 16 vCPUs (AMD EPYC, Intel Xeon).", "HSE06 single point in our DFT code, 4 runs (164 atoms): 432 to 1,277 s each on 16 vCPUs (AMD EPYC, Intel Xeon)."]}